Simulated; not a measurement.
{"formula": "TeSe", "space_group": "P1", "property": "point defect", "of": {"defect": "Te vacancy", "site": ["Te", "1a", 0, 0, 0]}, "method": {"name": "HSE06 supercell at one k-point, with the atoms held where r²SCAN+rVV10 left them after a search in PBEsol, and corrected for its size", "program": "VASP 6.6.1, with our DFT code for the band gap and the permittivities, our DFT code for the step to the valence-band top, and pydefect 0.10.1 for the correction", "known_error": "Seven anion vacancies' levels were 0.5 eV from measured ones on average. Any check of this hybrid's levels against measurement, here or in the notes, used r²SCAN's step from the supercell's highest filled level to the valence-band top. None was repeated with the hybrid's own step, which is used here. That step is calculated in our DFT code, and is taken to be the same in VASP."}, "notes": ["Charges from +2 to −2 were calculated, in a supercell of 48 atoms whose images lie 11.5 Å apart. There, at one mean-value k-point, away from Γ, VASP relaxed 17 defect structures with PBEsol, and then, with r²SCAN+rVV10, the best at each charge that the defect held. A relaxation stops, often at its first step in the second functional, once it is predicted to gain under 4 meV more in the first or 8 meV in the second, and that gain is counted. One that runs out of steps may have up to 50 meV left. The size correction (after Kumagai and Oba) uses a static permittivity of 19 to 31 by axis. Of three sites it is on the one that is lowest at a charge of 0, by 0.22 and 0.24 eV in PBEsol. Its other charges were started only there, and on another site its levels may differ.", "The remaining notes are on the crystal's structure and ground state.", "Without spin–orbit coupling, a narrow gap in r²SCAN+rVV10 of a compound of Sb, Te, Hg or Tl can be too wide as well as too narrow.", "With spin–orbit coupling a gap in r²SCAN+rVV10 is usually too narrow, so it needn't be nearer the real one than the gap without."], "caution": "Some of these results are doubtful; see the notes after them.", "values": {"host_band_gap_eV": 1.02, "stable_charges": [2, 0, -1, -2], "further_charges_may_be_stable": true, "transition_levels": [{"charges": "+2/0", "above_valence_band_eV": 0.22, "below_conduction_band_eV": 0.8}, {"charges": "0/-1", "above_valence_band_eV": 0.23, "below_conduction_band_eV": 0.78}, {"charges": "-1/-2", "above_valence_band_eV": 0.28, "below_conduction_band_eV": 0.74}]}, "structure": {"cell": {"a": 4.314, "b": 4.361, "c": 10.986, "alpha": 89.07, "beta": 89.46, "gamma": 61.12}, "sites": [["Te", "1a", 0, 0, 0], ["Te", "1a", 0.0043, 0.9924, 0.5149], ["Te", "1a", 0.7362, 0.7229, 0.336], ["Se", "1a", 0.5047, 0.2229, 0.1666], ["Se", "1a", 0.504, 0.23, 0.6816], ["Se", "1a", 0.7339, 0.7725, 0.8357]], "relaxed_in": "r²SCAN+rVV10", "starting_structure": "a calculated one from the Materials Project"}, "ground_state": {"method": "r²SCAN+rVV10", "program": "our DFT code", "energy_above_hull_meV_per_atom": 2, "magnetic_order": "none"}, "notes_on_the_results": {"notes": ["VASP then ran HSE06 on five of the defect's structures and on the perfect cell, with the atoms held. Those are the states that were stable in r²SCAN or might become so, and the hybrid hasn't tested any other charge. The valence-band top is the perfect cell's highest level, moved by HSE06's own step from its k-point to the true top, and the gap of 1.0 eV is HSE06's by our DFT code. These values leave out spin–orbit coupling, which narrows the ground state's gap by 0.14 eV. The step from the perfect cell's highest filled level to the valence-band top is 0.41 eV, by two HSE06 runs in our DFT code on r²SCAN+rVV10's structures: the perfect supercell at its one k-point, and the crystal's own cell on a k-mesh. Having only one k-point shifts that level, usually downwards through the exact exchange, and counting the step from it cancels that error.", "As the Fermi level rises through the gap, the defect's charge goes from +2 to 0, then −1, then −2. (+2/0) lies 0.22 eV above the valence-band top and 0.80 eV below the conduction-band bottom. It takes more than one electron at once, but there the charge +1 lies 0.05 eV higher, so near that a negative U isn't shown. (0/−1) lies 0.23 eV above the valence-band top and 0.78 eV below the conduction-band bottom. (−1/−2) lies 0.28 eV above the valence-band top and 0.74 eV below the conduction-band bottom.", "Counting from the valence-band top, the study from r²SCAN+rVV10's energies, in the same gap, has (+2/0) at 0.10 eV; (0/−2) at 0.23 eV.", "At a charge of 0, its 2 nearest Se (at first 2.61 Å away) move by up to 0.6 Å outwards and 0.1 Å inwards, and two Se have formed a bond of 2.55 Å. At a charge of −1, with one unpaired electron and 41% of the atoms' spin on one Se, its 2 nearest Se (at first 2.61 Å away) move about 0.1 Å inwards. At a charge of −2, its 2 nearest Se (at first 2.61 Å away) move about 0.1 Å inwards. At a charge of +2, its 2 nearest Se (at first 2.61 Å away) move about 0.75 Å outwards, and 4 atoms have between them formed 1 Se–Se bond of 2.54 Å and 1 Se–Te bond of 2.66 Å.", "That near the valence-band top, and at so high a charge, (+2/0) may not lie in the gap at all, given the error of the correction for the cell's size.", "The charge −1 is stable by only 0.03 eV, which is within this method's error, so it may not be stable at all."]}, "run_times": {"this_property": ["Our DFT code, r²SCAN single point, 2 runs (6 atoms): 10 s (50 k-points) and 26 s (252 k-points) on 4 vCPUs (Intel Xeon).", "Our DFT code, r²SCAN single point with band energies, 5 runs (6 atoms): from 14 s (140 k-points, bands at 15 k-points) to 56 s (140 k-points, bands at 370 k-points) on 4 vCPUs, summing to 2.3 min.", "Our DFT code, r²SCAN single point with band energies (6 atoms, 140 k-points, bands at 15 k-points): 5 s on 16 vCPUs (AMD EPYC).", "Our DFT code, HSE06 single point with band energies (6 atoms, 96 k-points, bands at 7 k-points): 4.0 min on 16 vCPUs (AMD EPYC).", "Our DFT code, r²SCAN DFPT Γ-point phonons, permittivity and Born charges with their ground state (6 atoms, 252 k-points, further k-points of its own for the field's response): 3.2 min on 16 vCPUs (AMD EPYC).", "pydefect, finite-size charge corrections, 20 runs: 2 to 3 s each on 4 vCPUs, summing to 41 s.", "Our DFT code, HSE06 single point of the perfect supercell for the step to the valence-band top (48 atoms, 1 k-point): 54 s on 16 vCPUs (Intel Xeon).", "Our DFT code, HSE06 single point with band edges for the step to the valence-band top (6 atoms, 147 k-points): 61 s on 16 vCPUs (Intel Xeon).", "Its runs, timed or not, include those on the perfect crystal, and the semilocal search for the defect's structures."]}}